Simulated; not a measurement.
{"defect": "a vacancy of O", "passivant": "OH", "place": "0.9 Å into the amorphous SiO₂ from interface 1, the Si face, (0001), of 4H-SiC under nitrided SiO₂", "stack": "nitrided SiO₂ on the polar faces of 4H-SiC", "series": ["the passivants of one O vacancy (at O268, a vacancy of O) in a stack of nitrided SiO₂ on the polar faces of 4H-SiC, by the passivant"], "model": "The clean cell has 283 atoms and is 11.1 × 11.1 Å in the plane. It repeats 15 Å of 4H-SiC and 12 Å of amorphous SiO₂, with no vacuum. In the plane the 4H-SiC has r²SCAN's lattice constant (a = 3.078 Å). The film is one small, fully bonded network of about 2.3 g/cm³, which stands in for the glass. It has five N atoms near interface 1, but its band edges and permittivity are taken as the pure oxide's. Interface 1 has six Si–O and five Si–N bonds to the film, with one C adatom on three Si. Interface 2 has three C–Si and three C–O bonds to the film, with eight threefold N atoms in place of C. The cell is one of 48 networks that were annealed by switching bonds under a model of springs, with three H atoms on chosen sorts of site. The learned potential PET-MAD relaxed the lowest, and r²SCAN chose among eight for a low energy, a clean gap, a small field in the channel and a usual density. The cell was aged until 47 anneals and pushes with PET-MAD proposed nothing that r²SCAN put 0.01 eV lower. r²SCAN then relaxed its atoms and its period. A real interface has many local structures, and this is only one.", "method": "Plane-wave PAW DFT in our DFT code, with waves that fade out about a cutoff of 510 eV and end at 561, the one k-point (¼, ¼, ¼) and 0.01 eV of Gaussian smearing. The meta-GGA r²SCAN and the screened hybrid HSE06 each relaxed all the atoms, at a fixed lattice. The learned potential PET-MAD, which knows no charge, relaxed 48 starts of the bare defect and 62 with the passivant, and proposed their forms. Rough neutral single points, and then the relaxed states' orbitals, suggested which charges could be stable with the Fermi level between about -1.6 and 4.7 eV on HSE06's scale below. No charge past ±4 was tried, nor past ±2 in a cell that differs from the clean one only by an O atom or an added H. r²SCAN relaxed the likeliest forms, and any that were built by rule, with the charge +2, +1 or 0 when bare and +1, 0 or −1 with the passivant. In each charge that the bare defect or the passivated one held, it also relaxed any new form among the lowest two that another learned potential found from those forms and 32 or more distortions. For the bare and the passivated defect that search had two rounds, whose starts and forms are counted together, repeats included. The second had more and other distortions, and handed up to twice as many forms to r²SCAN. HSE06 relaxed the lowest of them, and further starts. Each charge's lowest state was then solved again with a free spin and a search for lower electronic states. A charge counts only if it stays at the defect, and its periodic images are removed by this study's own solution of Komsa and Pasquarello's model for layered dielectrics. The single points are only of the charges that HSE06 holds. So small a cell can't show a shallow level. A layer's band edges are calculated apart, in the same functional on a k-mesh, and lined up by the potential at its inner atoms. They are the bulk material's, and lack a thin layer's confinement, though a monolayer's are those of the lone sheet. A crystal's have r²SCAN's shift from spin–orbit coupling, which nothing else has, and a glass's lie in the tails of its bands. No energy has vibrations or temperature.", "known_errors": "Against 10 measured activation energies of H₂'s reaction with dangling bonds and of the H's loss, with zero-point terms, HSE06 was 0.35 eV off on average (16% of their size). That missed our marks, but beat predicting no change between like cases. The others' mean misses were: HISS 0.36 eV (17%), r²SCAN 0.39 eV (18%). At the Si and Ge of a channel, its barriers counted from H₂ in the gas were on average 0.33 eV too low (21%), and its energies to free an H atom 0.48 eV too high (18%). Some of the measured barriers count from H₂ dissolved in the oxide, which could move that first error by 0.1 eV (6%) either way. Those are all in Si, SiGe, SiC or SiO₂, and no other material's, passivant's or step's energy was checked. r²SCAN's anharmonic X–H stretches were on average 2.6% from 12 measured ones, some of them on free surfaces. That failed our check, as it did no better between like cases than predicting no change. Against 10 measured levels of dangling bonds at Si and SiC under SiO₂, HSE06 was 0.58 eV off on average (28% of the gap). That failed our check, as it did no better between like cases than predicting no change. On Si its +1/0 levels were on average 0.31 eV too low (28%), and its 0/−1 levels 0.13 eV too high (12%). On SiC those of a C adatom over a second-layer C, which may not be the measured centre, were 2.01 eV too high (62%). On the hollow site, which was tried afterwards, its +1/0 level was 0.43 eV too low (13%), and its 0/−1 level 0.92 eV too high (28%). Against 46 measured levels of main-group defects in bulk crystals, placed in the middle of such stacks' channels, HSE06 gave a value for 43, and was 0.13 eV off on average (7% of the gap). That missed our marks, but beat predicting no change between like cases. Against 24 measured levels of transition metals placed likewise, HSE06 was 0.18 eV off on average (13% of the gap). That passed our check. Against 9 measured levels in insulators, which are less surely assigned, HSE06 gave a value for 7, and was 0.54 eV off on average (8% of the insulator's calculated gap), mostly too low. That missed our marks, but beat predicting no change between like cases. Against 36 measured valence offsets at insulators, HSE06 was 0.73 eV off on average (36% of their size), mostly too low. That missed our marks, but beat predicting no change between like cases. HSE06's isotropic hyperfine couplings were a median of 22% from 9 measured ones. That missed our marks, but beat predicting no change between like cases. A 4×4 k-mesh moved r²SCAN's formation energies of seven defects by up to 0.03 eV (about 1%) in a stack on Si that is 12 Å wide, and a Si vacancy's by 0.18 eV (about 5%) in one of 11 Å. The search for forms had one round unless the method says two, and it can miss a lower one, above all in a glass. After one round, a harder search put some charge over 0.1 eV lower in r²SCAN in 18 of 70 random defects, by 0.55 eV on average (19% of those formation energies) and up to 1.3. After two, a third round did so in 8 of 50 others, by 0.47 eV on average (23% of those formation energies) and up to 1.0. A state with fewer than two unpaired electrons had our DFT code's light search for lower electronic states, and its standard one lowered none of 180 such states. In 139 defects, VASP's r²SCAN levels on the same structures differed by 0.02 eV on average (0.8% of the first layer's HSE06 gap). In 73 cases drawn at random, a wider search from another seed found a passivated form over 0.1 eV lower in r²SCAN for 21, by up to 3.44 eV (74% of its binding energy). In 69 cases, VASP's r²SCAN binding energy on the same structures differed by 0.03 eV on average (0.5%).", "notes": ["In each charge the search preferred forms in which each group stays whole. One with other bonds can be lower.", "Bare: The defect may have further levels in its own layer's wider gap, since a charge whose orbital lies in the bands of 4H-SiC can't be kept on it here.", "With the passivant: The defect may have further levels in its own layer's wider gap, since a charge whose orbital lies in the bands of 4H-SiC can't be kept on it here.", "With the passivant: At a level outside the gap of 4H-SiC, one of the two charges would in time give its carrier to those bands. It stays at the defect here, since this thin cell's gap is wider or its own atoms hold it."], "conventions": "Edges, levels and orbitals count from each functional's own valence edge of 4H-SiC, where that layer comes nearest to the bare defect. A built-in field makes that edge vary with depth, which moves any energy that changes the charge. A binding energy is what it takes to remove the passivant, and a reaction energy is negative where passivation gives energy off. An energy at an edge or at mid-gap has the Fermi level there in 4H-SiC, and each defect in its lowest held charge. Atoms keep their numbers in the clean stack, added ones follow those, and z runs across the layers. Each near atom is at its periodic image nearest the defect, so a bond may cross the cell's edge. An IAO charge is an atom's charge in our DFT code's intrinsic atomic orbitals.", "band_edges_eV": {"HSE06": {"4H-SiC": {"valence": 0.0, "conduction": 3.13}, "amorphous SiO₂": {"valence": -2.55, "conduction": 4.92}}, "HISS": {"4H-SiC": {"valence": 0.0, "conduction": 3.67}, "amorphous SiO₂": {"valence": -2.93, "conduction": 5.61}}, "TASK": {"4H-SiC": {"valence": 0.0, "conduction": 2.96}, "amorphous SiO₂": {"valence": -2.39, "conduction": 6.11}}, "r²SCAN": {"4H-SiC": {"valence": 0.0, "conduction": 2.6}, "amorphous SiO₂": {"valence": -2.12, "conduction": 4.25}}, "G₀W₀ from HSE06, in the bulk crystal, on HSE06's scale, with no like correction to the defect's levels": {"known_error": "G₀W₀'s edges aren't shown to be better than the hybrids'. It has no vertex terms or vibrations, its gap of Si is 1.41 eV, or 26% over the 1.12 measured at room temperature, and a start from r²SCAN made seven crystals' gaps 6 to 15% narrower.", "4H-SiC": {"valence": -0.68, "conduction": 3.01}}}, "binding_energy_eV": {"against a free OH radical": {"with both in charge +1": {"HSE06": 6.32, "HISS": 6.58, "r²SCAN": 6.39}, "with both in charge 0": {"HSE06": 3.12, "HISS": 3.21, "r²SCAN": 3.38}, "at the valence edge": {"HSE06": 5.86, "HISS": 5.78, "r²SCAN": 6.12}, "at mid-gap": {"HSE06": 4.79, "HISS": 5.09, "r²SCAN": 4.82}, "at the conduction edge": {"HSE06": 3.39, "HISS": 3.55, "r²SCAN": 3.52}}}, "reaction_energy_at_mid-gap_eV": {"exchanging atoms with H₂ molecules and O₂ molecules": {"HSE06": -4.4, "HISS": -4.86, "r²SCAN": -4.37}, "from H₂O, giving off 1/2 H₂": {"HSE06": -1.78, "HISS": -2.1, "r²SCAN": -1.89}}, "effect on the gap of 4H-SiC": {"bare, it has a deep level in the gap; with the passivant, it has a deep level in the gap": ["HSE06", "HISS"], "bare, it is neutral across the gap; with the passivant, it has a deep level in the gap": ["TASK"], "bare, it is neutral across the gap; with the passivant, it has the charge +1 across the gap, as a fixed charge or an ionised donor": ["r²SCAN"]}, "lowest_held_charges_as_the_Fermi_level_rises_through_that_gap": {"bare": {"HSE06": ["+2", "0"], "HISS": ["+2", "0"], "TASK": ["0"], "r²SCAN": ["0"]}, "passivated": {"HSE06": ["+1", "−1"], "HISS": ["+1", "−1"], "TASK": ["+1", "−1"], "r²SCAN": ["+1"]}}, "charge_transition_levels_eV": {"bare": {"+2/+1, which are never the lowest together in HSE06": {"HSE06": 0.46, "HISS": 0.8, "TASK": -0.06, "r²SCAN": 0.01}, "+2/0": {"HSE06": 0.25, "HISS": 0.57, "TASK": -0.24, "r²SCAN": -0.13}, "+1/0, which are never the lowest together in HSE06": {"HSE06": 0.03, "HISS": 0.34, "TASK": -0.41, "r²SCAN": -0.26}}, "passivated": {"+1/0, which are never the lowest together in HSE06": {"HSE06": 3.23, "HISS": 3.72, "TASK": 3.01, "r²SCAN": 2.75}, "+1/−1": {"HSE06": 3.05, "HISS": 3.53, "TASK": 2.66, "r²SCAN": 2.61}, "0/−1, which are never the lowest together in HSE06": {"HSE06": 2.87, "HISS": 3.33, "TASK": 2.31, "r²SCAN": 2.48}}}, "agreement_of_the_functionals": {"spread_of_the_binding_energy_at_mid-gap": "0.30 eV, or 6% of HSE06's binding energy", "all_give_the_reaction_with_the_elements_one_sign": true}, "bare_at_mid-gap_in_HSE06": [{"charge": "0", "net_spin_moment_mu_B": 0, "atoms": [{"atom": "Si199", "bonds_angstrom": {"O266": 1.612, "O251": 1.662, "N188": 1.749, "Si175": 2.449}, "bond_angles_degrees": [94.5, 98.9, 103.6, 109.7, 111.4, 136.8], "iao_charge": 1.33, "iao_charge_in_the_clean_stack": 1.74}, {"atom": "Si175", "bonds_angstrom": {"C159": 1.891, "C160": 1.903, "C157": 1.904, "Si199": 2.449}, "bond_angles_degrees": [92.0, 95.1, 103.2, 108.6, 112.3, 144.2], "iao_charge": 0.7, "iao_charge_in_the_clean_stack": 1.27}], "distances_across_the_defect_angstrom": {"Si199–Si175": 2.45}, "new_bonds_angstrom": {"Si175–Si199": 2.45}, "largest_move_of_a_host_atom_angstrom": {"within 5 Å": 0.31, "beyond": 0.21}, "included_correction_for_periodic_images_eV": 0.0}], "passivated_in_HSE06": [{"charge": "+1", "net_spin_moment_mu_B": 0, "atoms": [{"atom": "O284", "bonds_angstrom": {"H285": 0.973, "Si199": 1.773, "Si175": 1.8}, "bond_angles_degrees": [113.2, 113.9, 115.4], "iao_charge": -0.73}, {"atom": "H285", "bonds_angstrom": {"O284": 0.973}, "iao_charge": 0.44}, {"atom": "Si199", "bonds_angstrom": {"O266": 1.567, "O251": 1.608, "N188": 1.691, "O284": 1.773}, "bond_angles_degrees": [99.8, 101.7, 106.4, 111.0, 115.3, 119.9], "iao_charge": 1.74, "iao_charge_in_the_clean_stack": 1.74}, {"atom": "Si175", "bonds_angstrom": {"O284": 1.8, "C160": 1.825, "C159": 1.837, "C157": 1.857}, "bond_angles_degrees": [102.0, 103.7, 109.3, 109.8, 115.3, 115.6], "iao_charge": 1.22, "iao_charge_in_the_clean_stack": 1.27}], "distances_across_the_defect_angstrom": {"Si199–Si175": 3.02}, "new_bonds_angstrom": {"Si175–O284": 1.8, "Si199–O284": 1.77, "O284–H285": 0.97}, "largest_move_of_a_host_atom_angstrom": {"within 5 Å": 0.14, "beyond": 0.03}, "included_correction_for_periodic_images_eV": 0.13, "near_atoms_angstrom": {"O284": [0.13, -0.24, -0.12], "H285": [-0.28, 0.52, 0.32], "Si175": [0.15, -0.1, -1.92], "Si199": [-0.39, -1.82, 0.51], "O266": [-0.37, -1.56, 2.06], "N188": [-1.97, -2.06, -0.04], "O251": [0.73, -2.76, -0.16], "N187": [-2.81, 0.64, 0.04], "C157": [-1.57, -0.58, -2.41], "C160": [0.66, 1.59, -2.38], "O232": [-0.25, 2.93, -0.19], "C159": [1.48, -1.29, -2.38], "Si170": [-2.83, 0.67, -1.74], "Si220": [-3.21, -0.99, 0.57], "Si176": [-0.59, 2.88, -1.81], "Si169": [-2.0, -2.31, -1.8], "Si180": [0.98, -3.0, -1.8], "Si166": [3.22, -0.62, -1.83], "O282": [2.12, 2.98, 0.98], "Si204": [-3.24, 2.04, 1.02], "O261": [-2.11, 2.71, 1.98]}}, {"charge": "0", "net_spin_moment_mu_B": 1, "atoms": [{"atom": "O284", "bonds_angstrom": {"H285": 0.97, "Si199": 1.728, "Si175": 1.937}, "bond_angles_degrees": [111.8, 114.2, 115.3], "iao_charge": -0.77}, {"atom": "H285", "bonds_angstrom": {"O284": 0.97}, "iao_charge": 0.43}, {"atom": "Si199", "bonds_angstrom": {"O266": 1.578, "O251": 1.612, "N188": 1.698, "O284": 1.728}, "bond_angles_degrees": [101.9, 103.4, 108.5, 109.5, 114.2, 118.1], "iao_charge": 1.74, "iao_charge_in_the_clean_stack": 1.74}, {"atom": "Si175", "bonds_angstrom": {"C160": 1.828, "C159": 1.833, "C157": 1.855, "O284": 1.937}, "bond_angles_degrees": [96.4, 99.1, 103.2, 113.0, 118.9, 120.0], "iao_charge": 1.04, "iao_charge_in_the_clean_stack": 1.27}], "distances_across_the_defect_angstrom": {"Si199–Si175": 3.1}, "new_bonds_angstrom": {"Si175–O284": 1.94, "Si199–O284": 1.73, "O284–H285": 0.97}, "largest_move_of_a_host_atom_angstrom": {"within 5 Å": 0.27, "beyond": 0.02}, "hirshfeld_spins": {"Si175": 0.17, "Si144": 0.07, "Si145": 0.07, "Si142": 0.07}, "hyperfine_couplings_MHz": [{"atom": "Si175", "isotope": "Si-29", "isotropic": -26.0, "principal_values": [-72.2, -2.9, -2.9]}, {"atom": "O284", "isotope": "O-17", "isotropic": -38.0, "principal_values": [-42.6, -35.7, -35.6]}, {"atom": "C159", "isotope": "C-13", "isotropic": 26.7, "principal_values": [25.2, 25.8, 29.0]}, {"atom": "Si166", "isotope": "Si-29", "isotropic": -23.7, "principal_values": [-28.6, -21.3, -21.1]}], "localised_orbitals": [{"eV": 2.87, "spin": "up", "filling": 1.0, "share_on_the_near_atoms": 0.43, "largest_shares": {"Si175": 0.16, "Si144": 0.06, "Si145": 0.06, "Si142": 0.05}}], "included_correction_for_periodic_images_eV": -0.01}, {"charge": "−1", "net_spin_moment_mu_B": 0, "atoms": [{"atom": "O284", "bonds_angstrom": {"H285": 0.956, "Si199": 1.669}, "bond_angles_degrees": [112.9], "iao_charge": -0.84}, {"atom": "H285", "bonds_angstrom": {"O284": 0.956}, "iao_charge": 0.39}, {"atom": "Si199", "bonds_angstrom": {"O266": 1.665, "O284": 1.669, "O251": 1.702, "N188": 1.827, "Si175": 2.628}, "iao_charge": 1.49, "iao_charge_in_the_clean_stack": 1.74}, {"atom": "Si175", "bonds_angstrom": {"C159": 1.92, "C157": 1.922, "C160": 1.944, "Si199": 2.628}, "bond_angles_degrees": [96.6, 97.3, 101.1, 106.4, 111.3, 142.5], "iao_charge": 0.47, "iao_charge_in_the_clean_stack": 1.27}], "distances_across_the_defect_angstrom": {"Si199–Si175": 2.63}, "new_bonds_angstrom": {"Si199–O284": 1.67, "O284–H285": 0.96}, "largest_move_of_a_host_atom_angstrom": {"within 5 Å": 0.76, "beyond": 0.28}, "localised_orbitals": [{"eV": 1.51, "spin": "both", "filling": 1.0, "share_on_the_near_atoms": 0.86, "largest_shares": {"Si175": 0.34, "Si199": 0.1, "O284": 0.09, "C157": 0.06}}], "included_correction_for_periodic_images_eV": 0.11}], "hydrogen's_vibrations_in_r²SCAN": {"charge": "+1", "stretches_with_only_that_bond's_atoms_moving_per_cm": [{"bond": "O284–H285", "length_angstrom": 0.977, "with_H": {"harmonic": 3581, "anharmonic_fundamental": 3389}, "with_D": {"harmonic": 2607, "anharmonic_fundamental": 2505}}]}, "higher_forms_with_the_passivant": {"charge 0": {"r²SCAN": [{"eV_higher": 0.08, "net_spin_moment_mu_B": 1, "new_bonds_angstrom": {"Si175–O284": 1.94, "Si199–O284": 1.73, "O284–H285": 0.97}}, {"eV_higher": 0.3, "net_spin_moment_mu_B": 1, "new_bonds_angstrom": {"Si199–O284": 1.63, "O284–H285": 0.97}}]}, "charge −1": {"r²SCAN": [{"eV_higher": 0.07, "net_spin_moment_mu_B": 0, "new_bonds_angstrom": {"Si175–O284": 1.62, "O284–H285": 0.97}}, {"eV_higher": 0.39, "net_spin_moment_mu_B": 0, "new_bonds_angstrom": {"Si199–O284": 1.65, "O284–H285": 0.96}}]}}, "run_times": ["r²SCAN relaxation in our DFT code, 14 runs (282 to 283 atoms): 42 to 236 s each on 16 vCPUs (AMD EPYC).", "search of the defect's forms with the learned potential PET-MAD, 4 runs (282 to 284 atoms): 385 to 465 s each on 16 vCPUs (Intel Xeon).", "r²SCAN single point with a search for lower states in our DFT code, 4 runs (282 to 283 atoms): 93 to 158 s each on 16 vCPUs (AMD EPYC).", "r²SCAN rough single points on the proposed forms in our DFT code, 4 runs (282 to 284 atoms): 57 to 114 s each on 16 vCPUs (AMD EPYC, AMD EPYC 9755).", "relaxations with a learned potential, and not DFT, 12 runs (282 to 284 atoms): 7 to 35 s each on one shared H100.", "HSE06 relaxation in our DFT code, 4 runs (282 to 283 atoms): 179 to 448 s each on 16 vCPUs (AMD EPYC).", "HSE06 single point with a search for lower states in our DFT code, 4 runs (283 to 284 atoms): 31 to 37 s each on one H100.", "HSE06 single point with a search for lower states in our DFT code, 3 runs (282 atoms): 439 to 588 s each on 32 vCPUs (AMD EPYC).", "HISS single point with a search for lower states in our DFT code, 4 runs (282 to 283 atoms): 47 to 61 s each on one H200.", "TASK single point with a search for lower states in our DFT code, 4 runs (282 to 283 atoms): 86 to 138 s each on 16 vCPUs (AMD EPYC).", "r²SCAN relaxation in our DFT code, 11 runs (284 atoms): 11 to 24 s each on one H100.", "r²SCAN single point with a search for lower states in our DFT code, 4 runs (284 atoms): 13 to 16 s each on one H100.", "HSE06 relaxation in our DFT code, 3 runs (284 atoms): 13 to 22 s each on one H100.", "HISS single point with a search for lower states in our DFT code, 3 runs (284 atoms): 46 to 69 s each on one H100.", "TASK single point with a search for lower states in our DFT code, 3 runs (284 atoms): 11 to 16 s each on one H100.", "r²SCAN displacements of hydrogen in our DFT code (284 atoms): 314 s on 16 vCPUs (Intel Xeon 6975P-C)."]}